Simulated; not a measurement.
{"formula": "Mg11In9Ga4", "space_group": "Cmmm", "property": "relaxed structure and formation energy", "method": {"name": "r²SCAN", "program": "dft", "known_error": "On alloys and other crystals with few anions or none in our tests, it missed measured formation enthalpies by 0.05 eV per atom and volumes by 1.5% on average. Its competing phases and elements may have used any of our builds. Put on one zero, their energies agreed within 0.13 meV per atom in nine of ten, but about one magnetic run in fifty ended in another state."}, "notes": ["DFT took every step of the relaxation. No distortion of lower symmetry was looked for, except any that an order of spins or orbitals brings, so the crystal may be unstable against one.", "The hull is built from a list of measured and predicted phases of these elements, in the same method. Most of those were relaxed by a learned potential and then loosely by DFT, which in a few left the potential's cell as it was.", "The states at the Fermi level are averaged over about 0.1 eV.", "A label such as Mg1 counts that element's sites, in the structure's order.", "The formation energy is relative to hcp Mg, tetragonal In and α-Ga.", "Our list of phases has no other structure of this formula, so none was compared."], "caution": "Some of these results are doubtful; see the notes after them.", "values": {"formation_energy_eV_per_atom": -0.106, "energy_above_hull_meV_per_atom": 38, "cohesive_energy_eV_per_atom": 2.26, "band_gap_eV": 0.0, "states_at_fermi_level_per_eV_per_atom": 0.34, "unenhanced_sommerfeld_coefficient_mJ_per_K2_per_mol_of_atoms": 0.79, "density_g_per_cm3": 5.04, "volume_Å3_per_atom": 21.68, "magnetic_order": "none", "dimensions_of_bonding": 3, "is_polar": false, "nearest_neighbours_Å": {"Mg–Ga": 2.84, "In–Ga": 3.02, "Mg–In": 3.08}, "neighbours": {"Mg1": "8 In at 3.08 Å and 4 Mg (2 at 3.25 and 2 at 3.40 Å) [cuboctahedron]", "Mg2 and Mg4": "4 Ga at 2.84 to 2.86 Å, 2 Mg at 3.25 Å and 6 In at 3.21 to 3.35 Å", "Mg3": "8 In (4 at 3.17 and 4 at 3.23 Å) and 5 Mg (2 at 3.25, 1 at 3.40 and 2 at 3.42 Å)", "Mg5": "2 Ga at 2.86 Å, 6 In (2 at 3.08, 2 at 3.09 and 2 at 3.19 Å) and 4 Mg (1 at 3.17, 2 at 3.25 and 1 at 3.42 Å) [anticuboctahedron]", "In1": "4 Ga at 3.20 Å, 8 Mg (4 at 3.21 and 4 at 3.35 Å) and 2 In at 3.25 Å", "In2 and In3": "1 Ga at 3.02 to 3.06 Å, 3 In at 3.06 to 3.25 Å and 8 Mg at 3.08 to 3.29 Å [anticuboctahedron]", "Ga": "6 Mg (2 at 2.84 and 4 at 2.86 Å), 3 In (1 at 3.02, 1 at 3.06 and 1 at 3.20 Å) and 2 Ga at 3.25 Å"}, "lowest_mixture_of_other_formulas": [{"formula": "MgIn", "space_group": "P4/mmm", "share_of_atoms": 0.583, "formation_energy_eV_per_atom": -0.136, "structure_is_from": "the Materials Project"}, {"formula": "MgInGa", "space_group": "F-43m", "share_of_atoms": 0.25, "formation_energy_eV_per_atom": -0.144, "structure_is_from": "Alexandria"}, {"formula": "MgGa", "space_group": "Cmcm", "share_of_atoms": 0.167, "formation_energy_eV_per_atom": -0.173, "structure_is_by_analogy": true}], "energy_above_that_mixture_meV_per_atom": 38, "lower_form_from_a_second_start": {"space_group": "Cmmm", "cell": {"a": 12.841, "b": 25.594, "c": 3.163}, "sites": [["Mg", "2a", 0, 0, 0], ["Mg", "4g", 0.2846, 0, 0], ["Mg", "4i", 0, 0.1616, 0], ["Mg", "4i", 0, 0.3424, 0], ["Mg", "8p", 0.252, 0.167, 0], ["In", "2c", 0.5, 0, 0.5], ["In", "8q", 0.1209, 0.25, 0.5], ["In", "8q", 0.1352, 0.0792, 0.5], ["Ga", "8q", 0.1342, 0.4098, 0.5]]}}, "structure": {"cell": {"a": 14.687, "b": 21.783, "c": 3.253}, "sites": [["Mg", "2a", 0, 0, 0], ["Mg", "4g", 0.3005, 0, 0], ["Mg", "4i", 0, 0.1559, 0], ["Mg", "4i", 0, 0.373, 0], ["Mg", "8p", 0.2304, 0.1785, 0], ["In", "2c", 0.5, 0, 0.5], ["In", "8q", 0.1043, 0.2632, 0.5], ["In", "8q", 0.1401, 0.0743, 0.5], ["Ga", "8q", 0.1559, 0.3975, 0.5]], "relaxed_in": "r²SCAN", "before_relaxation": {"source": "a calculated one from the Alexandria database", "space_group": "Cmmm", "cell": {"a": 14.153, "b": 22.413, "c": 3.405}, "sites": [["Mg", "2a", 0, 0, 0], ["Mg", "4g", 0.3017, 0, 0], ["Mg", "4i", 0, 0.1555, 0], ["Mg", "4i", 0, 0.3662, 0], ["Mg", "8p", 0.2349, 0.1765, 0], ["In", "2c", 0.5, 0, 0.5], ["In", "8q", 0.1089, 0.2596, 0.5], ["In", "8q", 0.1412, 0.0754, 0.5], ["Ga", "8q", 0.1517, 0.3992, 0.5]]}}, "notes_on_the_results": {"notes": ["Started from a learned potential's guess instead, DFT relaxes the crystal into another form, with space group Cmmm and 21.66 Å³ per atom, which is 8 meV per atom lower, and which the energy above the hull doesn't count.", "Neighbours in that form: Mg1 has 8 In at 3.10 Å and 4 Mg (2 at 3.16 and 2 at 3.65 Å). Mg2 has 4 Ga at 2.99 Å, 3 Mg (2 at 3.16 and 1 at 3.65 Å) and 6 In (2 at 3.19 and 4 at 3.21 Å). Mg3 has 8 In (4 at 3.16 and 4 at 3.17 Å) and 4 Mg (2 at 3.16 and 2 at 3.24 Å) [cuboctahedron]. Mg4 has 4 Ga at 2.91 Å, 4 Mg (2 at 3.16 and 2 at 3.19 Å) and 4 In at 3.24 Å [cuboctahedron]. Mg5 has 2 Ga at 2.92 Å, 6 In (2 at 3.11, 2 at 3.13 and 2 at 3.14 Å) and 4 Mg (2 at 3.16, 1 at 3.19 and 1 at 3.24 Å) [cuboctahedron]. In1 has 4 Ga at 2.88 Å, 2 In at 3.16 Å and 4 Mg at 3.19 Å. In2 has 4 In (1 at 3.11, 2 at 3.16 and 1 at 3.31 Å) and 8 Mg at 3.11 to 3.24 Å [cuboctahedron]. In3 has 1 Ga at 2.98 Å, 8 Mg at 3.10 to 3.21 Å and 3 In (2 at 3.16 and 1 at 3.47 Å) [cuboctahedron]. Ga has 2 In at 2.88 and 2.98 Å, 6 Mg (2 at 2.91, 2 at 2.92 and 2 at 2.99 Å) and 2 Ga at 3.16 Å.", "The other values and the later notes are of the crystal, and not of that form.", "No moments survive from a start with parallel spins."]}, "run_times": {"relaxation_and_ground_state": ["The learned potential PET-MAD, first guess at the structure, which DFT may not use (24 atoms): 17 s on 4 vCPUs (AMD EPYC).", "r²SCAN single point, 3 runs (24 atoms): from 25 s (64 k-points, light settings) to 57 s (21 k-points, spin-polarised) on 4 vCPUs (Intel Xeon), summing to 2.3 min.", "r²SCAN single point, 5 runs (24 atoms): from 11 s (72 k-points, light settings) to 32 s (192 k-points) on 16 vCPUs (Intel Xeon), summing to 1.8 min.", "r²SCAN relaxation, 5 runs (24 atoms): from 23 s (32 k-points, 7 steps) to 96 s (192 k-points, 11 steps) on 16 vCPUs (Intel Xeon), summing to 4.4 min.", "r²SCAN single point with band energies (24 atoms, 108 k-points, bands at 106 k-points): 53 s on 16 vCPUs (Intel Xeon).", "Together these used 2.1 vCPU-hours."]}}